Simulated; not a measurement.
{"formula": "Ag3BiCd2O6", "space_group": "C2/m", "property": "electronic permittivity and Born charges", "method": {"name": "HSE06 perturbation theory, with the ions held, on the structure from r²SCAN", "program": "dft", "known_error": "In our tests of HSE06 on 19 crystals without moments, the electronic permittivity was typically 2% from the measured one, and at worst 35% too low."}, "notes": ["HSE06, or a U, can also open a gap in a crystal that is really a metal, and an insulator's response then doesn't apply to it.", "The structure's stability wasn't tested in HSE06.", "The remaining notes are on the crystal's structure and ground state.", "The ground state's two gaps alone don't show whether spin–orbit coupling has inverted the bands.", "r²SCAN puts Cu's and Ag's filled d levels too high, so such a compound's gap is typically 0.8 to 1.5 eV too narrow, and can close."], "caution": "Some of these results are doubtful; see the notes after them.", "values": {"electronic_permittivity": null, "refractive_index": null, "principal_refractive_indices": null, "birefringence": null, "reflectance_below_the_gap": null, "electronic_polarisability_Å3_per_formula_unit": null, "electronic_permittivity_tensor": null, "born_charges_e": null}, "structure": {"cell": {"a": 5.835, "b": 10.142, "c": 6.689, "beta": 107.87}, "sites": [["Ag", "2a", 0, 0, 0], ["Ag", "4g", 0, 0.3494, 0], ["Bi", "2d", 0, 0.5, 0.5], ["Cd", "4h", 0, 0.1669, 0.5], ["O", "4i", 0.1289, 0, 0.3253], ["O", "8j", 0.0924, 0.3453, 0.325]], "relaxed_in": "r²SCAN", "starting_structure": "a guess, made by putting other elements into another crystal's structure, and relaxing or resizing it with learned potentials"}, "ground_state": {"method": "r²SCAN", "program": "dft", "energy_above_hull_meV_per_atom": 0, "magnetic_order": "none"}, "notes_on_the_results": {"notes": ["The numbers that follow are only as calculated, and are too unsure to count as results. The response to a field didn't converge with the k-points of our usual mesh, and no finer one was run.", "Electronic permittivity ε∞, with the ions held: 4.79 along b, and from 4.73 to 4.88 in the plane of a and c, with a mean of 4.80. Well below the gap and above the vibrations, the mean gives a refractive index of 2.191, and the birefringence is 0.035.", "Born charges in e, as means over directions: Ag1 +0.97 (principal values +0.37, +0.56 and +1.99), Ag2 +0.97 (principal values +0.41, +0.52 and +1.99), Bi +4.51, Cd +2.37 (principal values +1.67, +2.69 and +2.74), O1 −2.02 (principal values −2.42, −2.06 and −1.59), O2 −2.03 (principal values −2.35, −2.10 and −1.64).", "The crystal has no gap in r²SCAN, and a separate run found one of 0.75 eV in HSE06. Band gap in HSE06, with spin–orbit coupling: 0.76 eV, against 0.75 eV without it. With it the least direct gap is 0.83 eV.", "Where the gap without exact exchange is narrow or closed, as it is here, HSE06's electronic permittivity can be far off."]}, "run_times": {"this_property": ["HSE06 single point (12 atoms, 45 k-points): 67 s on 16 vCPUs (Intel Xeon).", "HSE06 DFPT permittivity and Born charges with their ground state (12 atoms, 45 k-points): 23 min on 16 vCPUs (AMD EPYC).", "Together these used 6.3 vCPU-hours."]}}